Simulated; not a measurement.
{"series": "Mo(PhEt)* (PhEt is ethylbenzene, C8H10), on the clean faces of conductors", "what_changes": "the face", "about": "These values are gathered from the members' own records, and the series may have further members that aren't given here. A pair of members is compared in the methods that have both. The methods disagree on it if two put it in opposite orders, each by more than any stated margin, and it's otherwise too close to tell if one is within that margin. Signs are counted likewise. A percentage is null where the mean size is within the margin. Agreement between methods doesn't show that they're right.", "quantities": [{"quantity": "the energy of Mo(solid) + 8 CH4(g) → Mo(PhEt)* + 11 H2(g), in eV", "methods_and_checks": ["Plane-wave PAW DFT. rev-vdW-DF2 made the structures and vibrations, from starts that learned potentials proposed, and r²SCAN+rVV10, optB88-vdW and RPBE are single points on those structures. optB88-vdW is close kin to rev-vdW-DF2, so their agreement shows little, and RPBE has no dispersion, so it binds large fragments too weakly. A star marks what is adsorbed. Each fragment is alone in its cell on a clean face, where a film that grows is crowded and rough. Energies are electronic, with no zero-point energy unless they say so. Against 9 binding energies of H, O and small molecules on Ru, Rh and Ir, derived from measurements, the mean absolute error was 0.33 eV (29% of the mean size) in rev-vdW-DF2, 0.49 (43%) in r²SCAN+rVV10, 0.33 (29%) in optB88-vdW and 0.29 (25%) in RPBE. In rev-vdW-DF2, all of them were too strong. RPBE's error is mostly that of NH₃ and two alkanes, which it binds too weakly or not at all. In rev-vdW-DF2, 7 differences between them of over 0.2 eV (0.61 on average) were 25% off, and 100% had the right sign. So rev-vdW-DF2 missed our pass mark (0.2 eV and 25%, with differences under 50% off and 85% right in sign). Trends between faces are barely tested. No measured case had a halogen, a precursor or a large ligand, or was on Mo or a compound. In all 26 whole reactions that were checked against tabulated enthalpies (of metal halides, carbonyls and RuO₄), all four methods put the way from the gaseous precursor to the film too far uphill, by a mean 1.6 to 1.9 eV a molecule (47% to 57% of the mean size). Their spread doesn't show this error, and how it's shared among the steps is unknown."], "members": [{"member": "Mo(110)", "note": "It has a ring that lies on the slab, and holds its Mo by only one carbon, so it's well on the way to splitting.", "rev-vdW-DF2": 5.95, "r²SCAN+rVV10": 6.78, "optB88-vdW": 6.01, "RPBE": 8.78}, {"member": "Mo(111)", "rev-vdW-DF2": 5.14, "r²SCAN+rVV10": 5.88, "optB88-vdW": 5.15, "RPBE": 7.48}, {"member": "Mo(321)", "note": "It has a ring that lies on the slab, and holds its Mo by only one carbon, so it's well on the way to splitting.", "rev-vdW-DF2": 5.24, "r²SCAN+rVV10": 5.95, "optB88-vdW": 5.37, "RPBE": 8.18}], "agreement": {"margin": 0.05, "all methods but RPBE": {"on_each_member's_sign": {"agree": 3, "disagree": 0}, "on_each_pair's_order": {"agree": 3, "disagree": 0}}, "all methods": {"on_each_member's_sign": {"agree": 3, "disagree": 0}, "on_each_pair's_order": {"agree": 3, "disagree": 0}}, "r²SCAN+rVV10 against rev-vdW-DF2": {"on_each_member's_sign": {"agree": 3, "disagree": 0}, "on_each_pair's_order": {"agree": 3, "disagree": 0}, "mean_difference": 0.76, "mean_absolute_difference_as_percent_of_the_mean_size": 14.0, "mean_absolute_difference_in_changes_between_members_as_percent_of_their_mean_size": 14.8}, "optB88-vdW against rev-vdW-DF2": {"on_each_member's_sign": {"agree": 3, "disagree": 0}, "on_each_pair's_order": {"agree": 3, "disagree": 0}, "mean_difference": 0.0667, "mean_absolute_difference_as_percent_of_the_mean_size": 1.2, "mean_absolute_difference_in_changes_between_members_as_percent_of_their_mean_size": 14.8}, "RPBE against rev-vdW-DF2": {"on_each_member's_sign": {"agree": 3, "disagree": 0}, "on_each_pair's_order": {"agree": 3, "disagree": 0}, "mean_difference": 2.7, "mean_absolute_difference_as_percent_of_the_mean_size": 49.7, "mean_absolute_difference_in_changes_between_members_as_percent_of_their_mean_size": 74.1}}}]}